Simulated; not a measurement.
{"formula": "LiNbO3", "space_group": "R3c", "property": "a dopant's or impurity's charge states, levels and formation energy", "of": {"defect": "interstitial H"}, "series": ["Guests between the atoms in LiNbO3 (R3c)", "H between the atoms in different crystals"], "results": {"r²SCAN": {"method": {"name": "r²SCAN supercell at one k-point, searched from several starting structures in PBEsol, corrected for its size, and set against HSE06's band edges, with the energies of the states that are stable or nearly so from a larger supercell of 190 atoms", "program": "VASP 6.6.1 for the supercells and the alignment of the band edges, and our DFT code for the host's permittivities, gap in HSE06 and competing phases, with our own scripts for the search, the relaxations and the size correction", "known_error": "As it's run here, this method wasn't tested against measurement for this sort of defect. Formation energies were checked only for 8 interstitial 3d metals in Si, and were 0.43 eV (16%) from measured ones on average, and mostly too low.", "formation_energies": "They are VASP's, all lowered by 0.03 eV, which is our DFT code's difference from it on single points at a charge of +1, each with its own elements. That is because VASP's PAW files here are lighter."}, "values": {"host_band_gap_in_HSE06_eV": 5.03, "stable_charges": [1, 0, -1], "transition_levels": [{"charges": "+1/0", "rests_on": "the carrier's orbital in the distorted cell without it, which avoids self-interaction", "above_valence_band_eV": 4.32, "below_conduction_band_eV": 0.71, "kind": "electron localised at the defect"}, {"charges": "0/-1", "above_valence_band_eV": null, "below_conduction_band_eV": null}], "formation_energy_with_fermi_level_at_valence_band_top_eV": {"+1": -2.63, "0": 1.69, "-1": 6.27}, "formation_energy_with_fermi_level_in_mid_gap_eV": -0.11, "growth_for_these_energies": {"favours_the_defect": "most", "chemical_potentials_from_elements_at_0_K_eV": {"H": -0.71}, "in_equilibrium_with": ["H₂ gas at 1000 K and 1 bar"]}, "unpaired_electrons": {"+1": 0, "0": 1, "-1": 0}, "capture_of_a_carrier": {"charge_before": 0, "captures": "hole", "zero_phonon_line_eV": 4.32, "relaxation_energy_eV": 0.66, "mean_phonon_energy_meV": 84, "huang_rhys_factor": 7.9, "classical_barrier_to_nonradiative_capture_eV": 5.02, "emission_peak_if_radiative_eV": 3.65, "emission_width_at_300_K_eV": 0.58}}, "bader_charges": {"method": "Bader's partition of r²SCAN's density in our DFT code, on VASP's structures and spins, in units of e. They are usually much smaller than formal charges.", "by_the_cell's_charge": {"+1": {"guest": 0.6, "nearest_neighbours": [{"element": "O", "count": 1, "mean_charge": -1.32, "in_the_perfect_crystal": -1.26}]}, "−1": {"guest": -0.35, "nearest_neighbours": [{"element": "Li", "count": 1, "mean_charge": 0.9, "in_the_perfect_crystal": 0.91}, {"element": "Nb", "count": 1, "mean_charge": 2.65, "in_the_perfect_crystal": 2.87}]}}}, "second_code": {"method": "Our DFT code repeated the stable states in r²SCAN as single points on VASP's structures and spins, with its own PAW files and its own energies of the elements. It then searched each for a lower electronic state, with the spin free and the atoms held. The structures, the band edges, any change in a larger supercell and any hydrogen-like estimate are taken from the first calculation, so those aren't checked. For a localised carrier only the closed shell at its structure was repeated, since its energy is taken from that.", "levels_above_valence_band": {"(+1/0)": {"VASP_eV": 4.32, "dft_eV": 4.41, "difference_as_percent_of_the_gap": 1.7}}, "formation_energy_from_the_elements_in_mid_gap": {"VASP_eV": -0.8, "dft_eV": -0.82, "difference_as_percent": -3.6}, "search_by_charge": {"+1": "It found no state more than 0.05 eV lower.", "−1": "It found no state more than 0.05 eV lower."}}}, "HSE06": {"method": {"name": "HSE06 supercell at one k-point, with the atoms relaxed from where r²SCAN left them after a search in PBEsol, and corrected for its size, with r²SCAN's changes of energy in a larger supercell of 190 atoms", "program": "Our DFT code, after the semilocal runs in VASP 6.6.1, with our own scripts for the search, the relaxations and the size correction", "known_error": "As it's run here, this method wasn't tested against measurement for this sort of defect."}, "values": {"host_band_gap_eV": 5.13, "stable_charges": [1, 0, -1], "transition_levels": [{"charges": "+1/0", "above_valence_band_eV": 4.51, "below_conduction_band_eV": 0.62}, {"charges": "0/-1", "above_valence_band_eV": 4.79, "below_conduction_band_eV": 0.34}], "capture_of_a_carrier": {"charge_before": 0, "captures": "hole", "zero_phonon_line_eV": 4.51, "relaxation_energy_eV": 0.87, "mean_phonon_energy_meV": 93, "huang_rhys_factor": 9.3, "classical_barrier_to_nonradiative_capture_eV": 3.83, "emission_peak_if_radiative_eV": 3.65, "emission_width_at_300_K_eV": 0.69}}}, "DD-RSH-CAM": {"method": {"name": "DD-RSH-CAM supercell at one k-point, with the atoms relaxed from where r²SCAN left them after a search in PBEsol, and corrected for its size, with r²SCAN's changes of energy in a larger supercell of 190 atoms", "program": "Our DFT code, after the semilocal runs in VASP 6.6.1, with our own scripts for the search, the relaxations and the size correction", "known_error": "As it's run here, this method wasn't tested against measurement for this sort of defect."}, "values": {"host_band_gap_eV": 6.19, "stable_charges": [1, 0, -1], "transition_levels": [{"charges": "+1/0", "above_valence_band_eV": 5.14, "below_conduction_band_eV": 1.05}, {"charges": "0/-1", "above_valence_band_eV": 5.75, "below_conduction_band_eV": 0.44}], "capture_of_a_carrier": {"charge_before": 0, "captures": "hole", "zero_phonon_line_eV": 5.14, "relaxation_energy_eV": 1.06, "mean_phonon_energy_meV": 92, "huang_rhys_factor": 11.5, "classical_barrier_to_nonradiative_capture_eV": 3.95, "emission_peak_if_radiative_eV": 4.08, "emission_width_at_300_K_eV": 0.76}}}}, "agreement": "The functionals r²SCAN, HSE06 and DD-RSH-CAM agree that this defect can turn positive (a donor level) or negative (an acceptor level), and that it is stable at a charge of +1, 0 and −1. A level counts here however deep it is, and needn't dope the crystal. Of the levels that can be compared, (+1/0) differs most: r²SCAN, HSE06 and DD-RSH-CAM put it 86%, 88% and 83% of the way up their gaps, and differ by 5% of the gap. Levels that aren't settled in r²SCAN are left out of this comparison, and may differ more. These results aren't independent: the hybrids start from r²SCAN's structures and spins, or from each other's, and try no other charge, and r²SCAN takes HSE06's band edges.", "formation_energy_from_the_elements_in_mid_gap": {"about": "The guest comes from its element at 0 K, and any atom that it replaces returns to its own, so no compound limits their chemical potentials. The Fermi level is in the middle of HSE06's gap, and each method has its own lowest charge there. The elements have r²SCAN's structures and magnetic orders in each method, but for weak moments and moves worth under 0.05 eV, and any change that r²SCAN found in a larger supercell is added in each. Unless it's noted otherwise, the r²SCAN and rev-vdW-DF2 values are VASP's, shifted by our DFT code's difference from it on single points in r²SCAN. The HSE06 value comes from the same code and supercells as its levels, with no dispersion forces. The rev-vdW-DF2 value comes from single points in VASP on r²SCAN's structures and spins, at each charge within 0.5 eV of the lowest in r²SCAN. HSE06's and rev-vdW-DF2's formation energies haven't been checked against measurements.", "r²SCAN": {"program": "VASP, shifted towards our DFT code", "charge": 1, "energy_eV": -0.82}, "HSE06": {"program": "our DFT code", "charge": 1, "energy_eV": -0.9, "by_charge_with_fermi_level_at_valence_band_top_eV": {"+1": -3.47, "0": 1.05, "−1": 5.83}}, "rev-vdW-DF2": {"program": "VASP, shifted towards our DFT code", "charge": 1, "energy_eV": -0.72}, "agreement": {"on_the_sign": "they agree", "spread_eV": 0.18, "spread_as_percent_of_the_mean_size": 22}}, "explaining_quantities": {"about": "These are for the first supercell, and the charges that came out stable, except those whose energy is only an estimate. Each functional relaxes from the last one's structure, and stops once it's predicted to gain under 8 meV more (16 in r²SCAN, after its first step), so distances may be a few hundredths of an Å off its own minimum, or still the last one's. One k-point can split bonds that should be equal, by as much as 6% for a soft centre in a narrow gap, and so a splitting of that size doesn't show a real distortion. A guest's move off its site may be false too. Orbitals are Kohn–Sham ones at the supercell's one k-point, which misses the band edges, and count from that functional's own valence-band top with no correction for the cell's charge, so they aren't transition levels. The nearest atoms needn't all be bonded.", "host_band_edges_on_r²SCAN's_structure_with_the_mean_potentials_aligned": {"r²SCAN": {"valence_band_top_eV": 0.0, "conduction_band_bottom_eV": 3.94}, "HSE06": {"valence_band_top_eV": -0.71, "conduction_band_bottom_eV": 4.32}}, "host_static_permittivity_in_r²SCAN_principal_values": [24.3, 39.6, 39.6], "r²SCAN": {"moments_and_shares": "within VASP's atomic spheres", "by_charge": {"+1": {"no_atom_moved_in_this_functional": true, "nearest_atoms_Å": {"O": [1.0, 1.7], "Li": [2.0, 2.23]}, "largest_move_of_a_host_atom_Å": 0.2, "the_cell's_moment_μB": 0, "highest_filled_orbital": {"eV": -0.09, "percent_on_the_guest": 0}, "lowest_empty_orbital": {"eV": 3.78, "percent_on_the_guest": 0}}, "0": {"nearest_atoms_Å": {"O": [0.99, 1.74], "Li": [2.02, 2.18]}, "largest_move_of_a_host_atom_Å": 0.2, "percent_of_the_trapped_carrier_on_the_guest": 0}, "-1": {"no_atom_moved_in_this_functional": true, "nearest_atoms_Å": {"Nb": [1.71], "Li": [1.99], "O": [2.19, 2.19]}, "largest_move_of_a_host_atom_Å": 0.23, "the_cell's_moment_μB": 0, "highest_filled_orbital": {"eV": 1.61, "percent_on_the_guest": 22}, "lowest_empty_orbital": {"eV": 3.9, "percent_on_the_guest": 0}}}}, "HSE06": {"moments_and_shares": "Hirshfeld's and Voronoi's, in our DFT code", "by_charge": {"+1": {"nearest_atoms_Å": {"O": [0.97, 1.74], "Li": [2.01, 2.21]}, "largest_move_of_a_host_atom_Å": 0.21, "the_cell's_moment_μB": 0, "highest_filled_orbital": {"eV": -0.07, "percent_on_the_guest": 0}, "lowest_empty_orbital": {"eV": 5.08, "percent_on_the_guest": 0}}, "0": {"nearest_atoms_Å": {"O": [0.97, 1.76], "Li": [2.03, 2.18]}, "largest_move_of_a_host_atom_Å": 0.23, "the_cell's_moment_μB": 1, "moment_on_the_guest_μB": 0.0, "highest_filled_orbital": {"eV": 3.86, "percent_on_the_guest": 1}, "lowest_empty_orbital": {"eV": 5.16, "percent_on_the_guest": 0}}, "-1": {"nearest_atoms_Å": {"Nb": [1.7], "Li": [1.96], "O": [2.14, 2.15]}, "largest_move_of_a_host_atom_Å": 0.22, "the_cell's_moment_μB": 0, "highest_filled_orbital": {"eV": 1.81, "percent_on_the_guest": 38}, "lowest_empty_orbital": {"eV": 5.21, "percent_on_the_guest": 0}}}}, "DD-RSH-CAM": {"moments_and_shares": "Hirshfeld's and Voronoi's, in our DFT code", "by_charge": {"+1": {"nearest_atoms_Å": {"O": [0.97, 1.77], "Li": [2.01, 2.21]}, "largest_move_of_a_host_atom_Å": 0.22, "the_cell's_moment_μB": 0, "highest_filled_orbital": {"eV": -0.05, "percent_on_the_guest": 0}, "lowest_empty_orbital": {"eV": 6.15, "percent_on_the_guest": 0}}, "0": {"nearest_atoms_Å": {"O": [0.96, 1.79], "Li": [2.04, 2.17]}, "largest_move_of_a_host_atom_Å": 0.24, "the_cell's_moment_μB": 1, "moment_on_the_guest_μB": 0.0, "highest_filled_orbital": {"eV": 3.88, "percent_on_the_guest": 1}, "lowest_empty_orbital": {"eV": 6.22, "percent_on_the_guest": 0}}, "-1": {"nearest_atoms_Å": {"Nb": [1.68], "Li": [1.97], "O": [2.13, 2.13]}, "largest_move_of_a_host_atom_Å": 0.22, "the_cell's_moment_μB": 0, "highest_filled_orbital": {"eV": 1.98, "percent_on_the_guest": 40}, "lowest_empty_orbital": {"eV": 6.28, "percent_on_the_guest": 0}}}}}, "structure": {"host": {"relaxed_in": "r²SCAN", "relaxed_by": "our DFT code", "cell": {"a": 5.138, "c": 13.884}, "sites": [["Li", "6a", 0, 0, 0], ["Nb", "6a", 0, 0, 0.2181], ["O", "18b", 0.0448, 0.3435, 0.2812]], "starting_structure": "a measured one from the Crystallography Open Database"}, "defect_in_r²SCAN": {"supercell_vectors_Å": [[-5.138, -8.899, 0.0], [-10.275, 0.0, 0.0], [-5.138, -2.966, -9.256]], "the_16_nearest_atoms_from_the_guest_by_charge_Å": {"+1": [["O", 0.54, -0.45, 0.72], ["O", -0.5, 0.9, -1.35], ["Li", 1.5, 1.02, -0.83], ["Li", -1.31, -0.57, 1.72], ["O", -0.23, -1.92, -1.49], ["O", 0.45, 2.28, 0.86], ["Nb", 1.42, -2.16, -0.14], ["O", -2.21, 1.08, 0.85], ["Nb", -1.22, -0.56, -2.37], ["Nb", -1.23, 2.47, -0.03], ["O", 2.24, -0.71, -1.48], ["Nb", 1.36, 1.0, 2.27], ["O", -2.13, -2.2, 0.85], ["O", 2.9, 1.09, 0.81], ["O", -0.32, 0.77, 3.14], ["O", -2.9, -0.72, -1.48]], "0": [["O", 0.48, -0.46, 0.73], ["O", -0.48, 0.89, -1.42], ["Li", 1.51, 0.98, -0.93], ["Li", -1.3, -0.59, 1.65], ["O", 0.43, 2.26, 0.8], ["O", -0.22, -1.94, -1.57], ["O", -2.21, 1.06, 0.78], ["Nb", 1.46, -2.12, -0.21], ["Nb", -1.24, 2.45, -0.1], ["Nb", 1.35, 0.98, 2.2], ["Nb", -1.21, -0.58, -2.43], ["O", 2.26, -0.73, -1.57], ["O", 2.88, 1.05, 0.73], ["O", -2.15, -2.21, 0.8], ["O", -0.32, 0.76, 3.1], ["O", -2.89, -0.74, -1.55]], "-1": [["Nb", 0.01, 0.01, -1.71], ["Li", 0.0, 0.01, 1.99], ["O", -0.74, 1.72, -1.13], ["O", -1.1, -1.5, -1.15], ["O", 1.87, -0.19, -1.13], ["O", 0.95, -1.68, 1.31], ["O", -1.92, 0.05, 1.33], ["O", 1.01, 1.66, 1.31], ["Nb", -2.54, -1.48, 0.38], ["Li", -0.01, -2.96, -0.29], ["Li", -2.55, 1.52, -0.3], ["Nb", 2.59, -1.45, 0.38], ["Nb", 0.0, 2.98, 0.38], ["Li", 2.6, 1.49, -0.29], ["O", -1.55, -2.83, 1.29], ["O", -1.67, 2.79, 1.29]]}}}, "notes": {"on all the methods": ["Charges from +1 to −1 were calculated, in a supercell of 80 atoms whose images lie 10.3 Å apart. There, at one mean-value k-point, away from Γ, VASP relaxed 50 defect structures with PBEsol, and then, with r²SCAN, the best at each charge that the defect held. A relaxation stops, often at its first step in the second functional, once it is predicted to gain under 4 meV more in the first or 8 meV in the second (16 after its first step), and that gain is counted. One that runs out of steps may have up to 50 meV left. The size correction (after Kumagai and Oba) uses a static permittivity of 24 to 40 by axis. Of the structures in PBEsol, 36 began from random places, at charges of +1, 0 and −1, and twelve of these came to no usable end. Where PBEsol left other forms near the best there, the lowest few were relaxed in r²SCAN too. Last, two in PBEsol began from the best structure of a nearby charge. That stage found no clearly lower state that is counted.", "Only its likeliest places and some random ones were calculated, so a lower one may have been missed.", "Only the nearest neighbours are listed, so longer bonds may be left out.", "Every value leaves out spin–orbit coupling, which in r²SCAN narrows the host's gap by 0.04 eV (1%).", "The host was relaxed with its symmetry kept. On a coarser k-mesh that both codes took, VASP's gap with the supercell's PAW files differs from our DFT code's in HSE06 by −0.108 eV (−2.2%), and in DD-RSH-CAM by −0.125 eV (−2.1%). The conduction-band bottom is set by our DFT code's gap, so depths below it from VASP's cells would change by as much against VASP's own.", "DD-RSH-CAM's share of exact exchange comes from the electronic permittivity in r²SCAN, and wasn't made self-consistent. Fitted to the screening in the random-phase approximation on r²SCAN's bands, its inverse range is 1.40 Å⁻¹.", "The search can still miss a lower structure. In 91 settled defects of a random sample, twelve further random starting structures at each charge that they held lowered the least energy at some Fermi level by over 0.1 eV in 11, in r²SCAN's first supercell. The median of those falls was 0.4 eV (17% of the gap), and the largest 1.9 eV. Counting unstable charges too, 27 of 424 states fell by over 0.1 eV. This record's values include no such further random structures.", "To scale any error here, 0.1 eV is 2% of this crystal's gap in HSE06. The tests and other runs of ours that the methods' notes cite mostly used earlier builds of the programs."], "on r²SCAN": ["Aligned by the mean electrostatic potential, HSE06's valence-band top lies 0.71 eV below r²SCAN's, and its conduction-band bottom 0.38 eV above r²SCAN's, whose gap is 3.94 eV with the supercell's settings. Unless it is said below, a deep level stays put while those edges move, so its depth changes by that edge's shift.", "With r²SCAN, VASP also relaxed the states that are stable or nearly so in a larger supercell, of 190 atoms whose images lie 13.7 Å apart, and corrected them likewise. That changed their energies by 0.00 eV at +1, +0.04 eV at 0, −0.04 eV at 0 with the electron trapped and −0.01 eV at −1. The results include those changes, while the structures and the relaxation that follows a capture are the first cell's. Any other charge takes the change of the nearest one that was repeated without a trapped carrier. Counting from the valence-band top, the first cell alone gave (+1/0) at 4.37 eV; (0/−1) at 4.55 eV.", "At the level (+1/0) the electron is localised on a single Nb (one with 6 O neighbours). Its energy is taken from the orbital that it fills, in the distorted cell with that orbital empty, since r²SCAN would spread it out, and moves with the conduction-band bottom from r²SCAN to HSE06. The level (0/−1) isn't settled, since if the localised electron comes out too deep, it comes out too near the conduction band. The crossing (+1/−1) doesn't depend on that, and lies 4.45 eV above the valence-band top.", "At a charge of +1, it has 1 O at 1.00 Å. At a charge of −1, it has 1 Nb at 1.71 Å and 1 Li at 1.99 Å. At a charge of 0 the defect has the localised electron. 57% of its orbital is on one Nb, with 12% on another Nb nearby. The first Nb's 6 bonds to O, of 1.87 to 2.14 Å, change by between −0.03 and +0.11 Å.", "At a charge of 0 the defect can capture a hole from the valence-band top, which frees 4.32 eV. The atoms then move, by 1.6 amu^½ Å in mass-weighted distance, and give 0.66 eV to phonons, so the emission peaks at 3.65 eV. Of that relaxation, 0.30 eV is the correction for the cell's size, mostly for the ions' polarisation beyond it. The motion and its forces are only those within the cell. By the forces that set off that motion, the phonons' mean energy is 84 meV, and so the Huang–Rhys factor is 7.9. That makes the band 0.56 eV wide at half its height in the cold, and 0.58 eV at 300 K. The two states' parabolas cross 5.0 eV up, which is the classical barrier to capture without light. Any error in HSE06's gap passes into these energies. Stiff modes rule the phonons' mean energy, so the Huang–Rhys factor is a lower bound. The hole is taken from its band's edge, though by this method it first traps itself in this crystal, by 0.74 eV, which would lower the zero-phonon line by as much. In our tests of an earlier version of this method in GaN, emission peaks were 0.15 to 0.9 eV too low, or 4 to 26% of its gap.", "By this method an electron also traps itself in the perfect crystal, by 0.37 eV, so no more than the rest of its depth binds it to the defect.", "These numbers aren't settled, and are only for information. Counted from the valence-band top, the runs put the level (0/−1) at 4.58 eV.", "H₂ is taken as no richer than at 1000 K and 1 bar, and all else is at 0 K. With the Fermi level less than 2.63 eV above the valence-band top its energy is below zero, so it would form until it had pushed the Fermi level back.", "The charge 0 is stable by only 0.13 eV, which is within this method's error, so it may not be stable at all. In such a compound of Nb, HSE06's gap may be too wide as well as too narrow, and the levels' depths err with it. The edges' error also passes into the formation energies of charged states, and of those with a shallow or localised carrier.", "The chemical potentials rest on energies at 0 K in r²SCAN, by our DFT code, of the elements, the host and any competing phases, each relaxed within its symmetry and searched for lower magnetic states in small cells. Those phases were picked from lists of known and predicted crystals by earlier calculations and learned potentials' estimates, so one may have been missed. Unmeasured cells that seem to be only the host with a little of the guest weren't counted."], "on HSE06": ["Our DFT code then relaxed the perfect cell and four of the defect's structures in HSE06, on the same lattice. The perfect cell's atoms moved by up to 0.06 Å, which gained 0.96 eV, and the defect's structures were given the same moves beforehand. The valence-band top and the gap of 5.13 eV are HSE06's by our DFT code for the crystal's own cell, whose atoms were relaxed likewise, but on a k-mesh and with its symmetry kept. That widened the gap by 0.10 eV.", "At each structure's end our DFT code searched for a lower electronic state, with the net spin free. The atoms were held in that search, so it can miss a state that is lower only once they have moved. For the states that count it found none more than 0.03 eV lower.", "With r²SCAN, VASP also relaxed the states that are stable or nearly so in a larger supercell, of 190 atoms whose images lie 13.7 Å apart, and corrected them likewise. That changed their energies by 0.00 eV at +1, −0.04 eV at 0 and −0.01 eV at −1. HSE06 wasn't run in that cell, and its energies at those charges are given the same changes. Any other charge takes the change of the nearest one that was repeated without a trapped carrier. Where its own electron is spread and not trapped, that state takes the change of the one without it.", "As the Fermi level rises through the gap, the defect's charge goes from +1 to 0, then −1. (+1/0) lies 4.51 eV above the valence-band top and 0.62 eV below the conduction-band bottom. (0/−1) lies 4.79 eV above the valence-band top and 0.34 eV below the conduction-band bottom.", "Counting from the valence-band top, the study from r²SCAN's energies, in HSE06's gap of 5.03 eV on r²SCAN's structure, has (+1/0) at 4.32 eV; (0/−1) unsettled at 4.58 eV. That study's energy at a charge of 0 isn't plain r²SCAN's, whose self-interaction tends to spread a carrier. The trapped electron's energy is taken from its orbital, as calculated in the same structure without that carrier.", "At a charge of +1, it has 1 O at 0.97 Å. At a charge of 0, with one unpaired electron and 64% of the atoms' spin on one Nb, it has 1 O at 0.97 Å. At a charge of −1, it has 1 Nb at 1.70 Å and 1 Li at 1.96 Å.", "The defect's own relaxation in HSE06 gained 0.08 eV at +1, 0.07 eV at 0 and 0.02 eV at −1. With self-interaction taken out, the study in r²SCAN traps an electron 0.71 eV from the conduction-band bottom, at a charge of 0. Methods can differ by half an eV or more on such a carrier, even on one structure.", "From H₂ gas at 1000 K and 1 bar, whatever else that would form, H⁺ costs −2.76 eV with the Fermi level at the valence-band top.", "At a charge of 0 the defect can capture a hole from the valence-band top, which frees 4.51 eV. The atoms then move, by 1.8 amu^½ Å in mass-weighted distance, and give 0.87 eV to phonons, so the emission peaks at 3.65 eV. Of that relaxation, 0.29 eV is the correction for the cell's size, mostly for the ions' polarisation beyond it. The motion and its forces are only those within the cell. By the forces that set off that motion, the phonons' mean energy is 93 meV, and so the Huang–Rhys factor is 9.3. That makes the band 0.67 eV wide at half its height in the cold, and 0.69 eV at 300 K. The two states' parabolas cross 3.8 eV up, which is the classical barrier to capture without light. Any error in HSE06's gap passes into these energies. Stiff modes rule the phonons' mean energy, so the Huang–Rhys factor is a lower bound. This hybrid's light, as it's calculated here, wasn't checked against measurement.", "In the study in r²SCAN, the last electron at a charge of −1 is bound hardly more deeply, if at all, than one that traps itself in the perfect crystal, which gains 0.37 eV with its self-interaction avoided. So it may belong or pass to the host, and that charge may not be stable. In such a compound of Nb, HSE06's gap may be too wide as well as too narrow, and the levels' depths err with it."], "on DD-RSH-CAM": ["Our DFT code then relaxed the perfect cell and four of the defect's structures in DD-RSH-CAM, on the same lattice. The perfect cell's atoms moved by up to 0.08 Å, which gained 1.75 eV, and the defect's structures were given the same moves beforehand. The valence-band top and the gap of 6.19 eV are DD-RSH-CAM's by our DFT code for the crystal's own cell, whose atoms were relaxed likewise, but on a k-mesh and with its symmetry kept. That widened the gap by 0.16 eV. DD-RSH-CAM's share of exact exchange falls from 100% at short range to 20% at long range, which is the inverse of the crystal's electronic permittivity, and is half way between at 0.3 Å. Where a band edge is made of d levels whose shell isn't full, DD-RSH-CAM's gap can be far too wide: by 1 to 3 eV in the monoxides from MnO to NiO (Liu et al., 2020, J. Phys.: Condens. Matter 32, 015502). In our tests it is 0.7 eV too wide in TiO₂, whose shell is empty, and in LiCoO₂, whose cobalt has no moment, it is 6.5 eV where HSE06 gives 4.2.", "At each structure's end our DFT code searched for a lower electronic state, with the net spin free. The atoms were held in that search, so it can miss a state that is lower only once they have moved. For the states that count it found none more than 0.03 eV lower.", "With r²SCAN, VASP also relaxed the states that are stable or nearly so in a larger supercell, of 190 atoms whose images lie 13.7 Å apart, and corrected them likewise. That changed their energies by 0.00 eV at +1, −0.04 eV at 0 and −0.01 eV at −1. DD-RSH-CAM wasn't run in that cell, and its energies at those charges are given the same changes. Any other charge takes the change of the nearest one that was repeated without a trapped carrier. Where its own electron is spread and not trapped, that state takes the change of the one without it.", "As the Fermi level rises through the gap, the defect's charge goes from +1 to 0, then −1. (+1/0) lies 5.14 eV above the valence-band top and 1.05 eV below the conduction-band bottom. (0/−1) lies 5.75 eV above the valence-band top and 0.44 eV below the conduction-band bottom.", "Counting from the valence-band top, the study from r²SCAN's energies, in HSE06's gap of 5.0 eV, has (+1/0) at 4.32 eV; (0/−1) unsettled at 4.58 eV. That puts (+1/0) 0.71 eV below HSE06's conduction-band bottom. That study's energy at a charge of 0 isn't plain r²SCAN's, whose self-interaction tends to spread a carrier. The trapped electron's energy is taken from its orbital, as calculated in the same structure without that carrier.", "At a charge of +1, it has 1 O at 0.97 Å. At a charge of 0, with one unpaired electron and 72% of the atoms' spin on one Nb, it has 1 O at 0.96 Å. At a charge of −1, it has 1 Nb at 1.68 Å and 1 Li at 1.97 Å.", "The defect's own relaxation in DD-RSH-CAM gained 0.17 eV at +1, 0.19 eV at 0 and 0.03 eV at −1. With self-interaction taken out, the study in r²SCAN traps an electron 0.71 eV from the conduction-band bottom, at a charge of 0. Methods can differ by half an eV or more on such a carrier, even on one structure.", "From H₂ gas at 1000 K and 1 bar, whatever else that would form, H⁺ costs −3.63 eV with the Fermi level at the valence-band top.", "At a charge of 0 the defect can capture a hole from the valence-band top, which frees 5.14 eV. The atoms then move, by 1.9 amu^½ Å in mass-weighted distance, and give 1.06 eV to phonons, so the emission peaks at 4.08 eV. Of that relaxation, 0.32 eV is the correction for the cell's size, mostly for the ions' polarisation beyond it. The motion and its forces are only those within the cell. By the forces that set off that motion, the phonons' mean energy is 92 meV, and so the Huang–Rhys factor is 12. That makes the band 0.73 eV wide at half its height in the cold, and 0.76 eV at 300 K. The two states' parabolas cross 3.9 eV up, which is the classical barrier to capture without light. Any error in DD-RSH-CAM's gap passes into these energies. Stiff modes rule the phonons' mean energy, so the Huang–Rhys factor is a lower bound. This hybrid's light, as it's calculated here, wasn't checked against measurement.", "In the study in r²SCAN, the last electron at a charge of −1 is bound hardly more deeply, if at all, than one that traps itself in the perfect crystal, which gains 0.37 eV with its self-interaction avoided. So it may belong or pass to the host, and that charge may not be stable."]}, "run_times": ["HSE06 single point, with a search for lower states, in our DFT code, 2 runs (80 to 81 atoms): 107 to 359 s each on 8 vCPUs (AMD EPYC).", "HSE06 relaxation, with a search for lower states, in our DFT code, 5 runs (80 to 81 atoms): 281 to 1,029 s each on 8 vCPUs (AMD EPYC, Intel Xeon).", "HSE06 band edges of the host in our DFT code (10 atoms): 14 s on 16 vCPUs (AMD EPYC).", "HSE06 relaxation of the host's own cell in our DFT code (10 atoms): 31 s on 8 vCPUs (AMD EPYC).", "HSE06 band edges of the host in our DFT code (10 atoms): 104 s on 8 vCPUs (Intel Xeon).", "DD-RSH-CAM single point, with a search for lower states, in our DFT code, 2 runs (80 to 81 atoms): 154 to 384 s each on 8 vCPUs (AMD EPYC).", "DD-RSH-CAM relaxation, with a search for lower states, in our DFT code, 5 runs (80 to 81 atoms): 386 to 2,621 s each on 8 vCPUs (AMD EPYC, Intel Xeon).", "DD-RSH-CAM band edges of the host in our DFT code (10 atoms): 30 s on 16 vCPUs (AMD EPYC).", "DD-RSH-CAM relaxation of the host's own cell in our DFT code (10 atoms): 57 s on 8 vCPUs (AMD EPYC).", "DD-RSH-CAM band edges of the host in our DFT code (10 atoms): 84 s on 8 vCPUs (Intel Xeon).", "HSE06 single point of a reference in our DFT code (2 atoms): 5 s on 8 vCPUs (AMD EPYC).", "DD-RSH-CAM single point of a reference in our DFT code (2 atoms): 6 s on 8 vCPUs (AMD EPYC).", "r²SCAN single point, with a search for lower states, in our DFT code, 4 runs (80 to 81 atoms): 29 to 92 s each on 8 vCPUs (AMD EPYC, Intel Xeon).", "r²SCAN single point of a reference in our DFT code (2 atoms): 4 s on 8 vCPUs (AMD EPYC)."]}